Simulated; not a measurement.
{"formula": "Ca2CoAuN", "space_group": "P4/mmm", "property": "optical response and colour of a metal", "method": {"name": "r²SCAN", "program": "dft", "known_error": "In our tests on 21 metals, its reflectance near 633 nm missed the measured one by 4 percentage points in the median, but by 19 to 28 in copper, TiN and AuAl₂, and in an earlier test by 38 in VN."}, "notes": ["The spectrum is that of independent particles, without local fields or spin–orbit coupling. The free electrons' damping isn't calculated, but taken as 0.1 eV. The transitions between bands are smeared by 0.1 eV, and their lifetimes, which would smooth peaks and dips, are left out.", "A reflectance is a flat surface's at normal incidence, and the colour is that of its mirror reflection in daylight. They and ε are means over polarisations. The film is free-standing and has that mean ε, and the sunlight is AM1.5G. The sphere is far smaller than the wavelength, and a value for a range is a mean over photon energy. The dip is the lowest clear local minimum from 390 to 750 nm, and its place is only rough.", "r²SCAN puts the filled d bands of Au too high, so any transitions from them begin too low, in a true metal by some tenths of an eV. These are the figures of the magnetic order that is given, and can change much with that order. The plasma energy and colour can be far off if the moments are false.", "The lowest plasmon is taken as the first energy at which ε₁ rises through zero with an ε₂ under 2, or under 5 if that zero is sharp. The strongest peak of energy loss can lie far higher.", "The remaining notes are on the crystal's structure and ground state.", "r²SCAN can give a metal moments that are too large, or that the real one lacks, and can choose the wrong order."], "structure": {"cell": {"a": 5.029, "c": 3.548}, "sites": [["Ca", "2e", 0, 0.5, 0.5], ["Co", "1a", 0, 0, 0], ["Au", "1c", 0.5, 0.5, 0], ["N", "1b", 0, 0, 0.5]], "relaxed_in": "r²SCAN", "starting_structure": "a calculated one from the Open Quantum Materials Database"}, "values": {"unscreened_plasma_energy_of_free_electrons_eV": 3.77, "least_unscreened_plasma_energy_over_polarisations_eV": 3.52, "polarisation_of_plasmon_and_onset": "along c", "lowest_plasmon_eV": 6.68, "interband_onset_eV": null, "reflectance_percent": {"450 nm": 42, "550 nm": 45, "633 nm": 46, "650 nm": 45}, "permittivity_at_633_nm": {"ε1": -0.13, "ε2": 13}, "dip_in_reflectance": {"wavelength_nm": 410, "reflectance_percent": 37}, "interband_ε2": {"0.5 eV": 31, "0.75 eV": 19, "1 eV": 19, "1.25 eV": 14, "1.5 eV": 11, "2 eV": 13, "3 eV": 7.8, "5 eV": 4.8}, "plasmonic_quality_−ε1/ε2_at_633_nm": 0.01, "colour_CIELAB": {"L*": 73, "a*": 1, "b*": 4, "C*": 4}, "sunlight_absorbed_by_an_opaque_piece_percent": 50, "daylight_through_a_10_nm_film_percent": 39, "width_of_hyperbolic_range_eV": 0.0, "absorption_of_a_small_sphere_in_water_um2_per_um3": {"400 to 700 nm": 23, "700 to 1350 nm": 10}, "mean_interband_ε2_from_800_to_2500_nm": 18}, "ground_state": {"method": "r²SCAN", "program": "dft", "energy_above_hull_meV_per_atom": 28, "magnetic_order": "antiferromagnetic"}, "notes_on_the_results": {"notes": ["The free electrons' plasma energy is 3.77 eV (3.5 across c and 4.2 along c). The plasmon is given for light polarised along c, where the crystal conducts best. That polarisation's ε₁ first rises through zero at 1.69 eV, but with an ε₂ of 14 that is too damped to count as a plasmon. The lowest zero that is sharp, or has little loss, is the plasmon at 6.68 eV. By axis, the lowest plasmons are: none under 8 eV (a zero at 1.53 eV is too damped) across c and 6.68 eV (a zero at 1.69 eV is too damped) along c.", "Up to 8 eV, the mean ε₂ of the transitions between bands has local peaks of 14 at 1.9 eV and 5.0 at 5.2 eV. For light polarised along c, the ε₂ of the transitions between bands is already over 1 at 0.3 eV, the lowest energy that is looked at, so no onset is given. A clear window, in which it stays under 1 just above the plasmon, is looked for only where the plasmon lies under 5 eV.", "At 633 nm, by axis, ε is 1.4 + 11i across c and −3.2 + 19i along c. Depending on the polarisation, it reflects 41% across c and 56% along c, a contrast of 16 points by the unrounded values.", "Between 0.5 and 5 eV, a small sphere of it in water absorbs with its most prominent peak at 3.88 eV, where its cross-section for each volume is 65 μm² per μm³ and ε is −0.69 + 4.0i for the polarisation that absorbs most. The sphere's plasmon needs ε₁ near −3.5 and a small ε₂.", "From 4.00 eV to 5.51 eV, ε₁ is negative for one polarisation and positive for another, and that is the widest of several such stretches. But to count as hyperbolic it has to be larger in size than ε₂ in both, and no such range is 0.05 eV wide. Within that stretch it comes nearest at 4.13 eV, where ε is 0.96 + 3.4i across c and −1.4 + 5.3i along c."]}, "run_times": {"this_property": ["r²SCAN single point with independent-particle optics (10 atoms, 512 k-points, 145 bands, k·p interpolation between the k-points, spin-polarised): 72 s on 16 vCPUs (AMD EPYC)."]}}